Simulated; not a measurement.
{"formula": "Zr2Pd3Al", "space_group": "P6_3/mmc", "property": "relaxed structure and formation energy", "method": {"name": "r²SCAN", "program": "dft", "known_error": "On alloys and other crystals with few anions or none in our tests, it missed measured formation enthalpies by 0.05 eV per atom and volumes by 1.5% on average. Its competing phases and elements may have used any of our builds. Put on one zero, their energies agreed within 0.13 meV per atom in nine of ten, but about one magnetic run in fifty ended in another state."}, "notes": ["A learned potential took the relaxation's first steps, and DFT finished it. No distortion of lower symmetry was looked for, except any that an order of spins or orbitals brings, so the crystal may be unstable against one.", "The hull is built from a list of measured and predicted phases of these elements, in the same method. Most of those were relaxed by a learned potential and then loosely by DFT, which in a few left the potential's cell as it was.", "In our tests the cohesive energies of 22 transition metals missed by 0.4 eV per atom on average, and a compound carries its elements' errors in proportion.", "The states at the Fermi level are averaged over about 0.1 eV.", "The formation energy is relative to ω-Zr (lower in r²SCAN than its usual form), fcc Pd (ferromagnetic in r²SCAN, unlike the real metal; the moments lower that metal by about 10 meV per Pd atom) and fcc Al.", "Our list of phases has no other structure of this formula, so none was compared.", "r²SCAN can give a metal moments that are too large, or that the real one lacks, and can choose the wrong order."], "structure": {"cell": {"a": 5.4, "c": 8.114}, "sites": [["Zr", "4f", "1/3", "2/3", 0.0587], ["Pd", "6h", 0.8308, 0.6616, 0.25], ["Al", "2a", 0, 0, 0]], "relaxed_in": "r²SCAN", "before_relaxation": {"source": "a calculated one from the Open Quantum Materials Database", "space_group": "P6_3/mmc", "cell": {"a": 5.388, "c": 8.233}, "sites": [["Zr", "4f", "1/3", "2/3", 0.055], ["Pd", "6h", 0.831, 0.662, 0.25], ["Al", "2a", 0, 0, 0]]}}, "values": {"formation_energy_eV_per_atom": -0.722, "energy_above_hull_meV_per_atom": 79, "cohesive_energy_eV_per_atom": 5.27, "band_gap_eV": 0.0, "states_at_fermi_level_per_eV_per_atom": 0.62, "unenhanced_sommerfeld_coefficient_mJ_per_K2_per_mol_of_atoms": 1.47, "density_g_per_cm3": 8.57, "volume_Å3_per_atom": 17.08, "magnetic_order": "ferromagnetic", "kind_of_order_is_decided_in_this_method": true, "net_moment_μB_per_formula_unit": 1.3, "dimensions_of_bonding": 3, "is_polar": false, "nearest_neighbours_Å": {"Pd–Al": 2.57, "Zr–Pd": 2.94}, "neighbours": {"Zr": "9 Pd (3 at 2.94 and 6 at 3.11 Å), 4 Zr (1 at 3.10 and 3 at 3.26 Å) and 3 Al at 3.15 Å", "Pd": "2 Al at 2.57 Å, 4 Pd (2 at 2.66 and 2 at 2.74 Å) and 6 Zr (2 at 2.94 and 4 at 3.11 Å) [icosahedron]", "Al": "6 Pd at 2.57 Å and 6 Zr at 3.15 Å [icosahedron]"}, "lowest_mixture_of_other_formulas": [{"formula": "Zr7Pd10", "space_group": "Cmce", "share_of_atoms": 0.405, "formation_energy_eV_per_atom": -0.75, "structure_is_by_analogy": true}, {"formula": "Pd2ZrAl", "space_group": "P6_3/mmc", "share_of_atoms": 0.381, "formation_energy_eV_per_atom": -0.855, "structure_is_from": "OQMD"}, {"formula": "ZrPdAl", "space_group": "P-62c", "share_of_atoms": 0.214, "formation_energy_eV_per_atom": -0.801, "structure_is_by_analogy": true}], "energy_above_that_mixture_meV_per_atom": 79}, "run_times": {"relaxation_and_ground_state": ["The learned potential PET-MAD, first guess at the structure, which DFT may not use (12 atoms): 15 s on 4 vCPUs (AMD EPYC).", "r²SCAN single point, 4 runs (12 atoms): from 17 s (320 k-points, light settings) to 46 s (320 k-points, spin-polarised, light settings) on 4 vCPUs, summing to 2.1 min.", "r²SCAN single point, 5 runs (spin-polarised): from 16 s (12 atoms, 486 k-points) to 91 s (48 atoms, 80 k-points, light settings) on 16 vCPUs (Intel Xeon), summing to 3.9 min.", "r²SCAN relaxation, 2 runs (12 atoms, spin-polarised): 17 s (245 k-points, 5 steps) and 47 s (486 k-points, 4 steps) on 16 vCPUs (Intel Xeon).", "r²SCAN single point (12 atoms, 320 k-points, spin-polarised, light settings): 1.9 min on 4 vCPUs (AMD EPYC).", "r²SCAN single point, 3 runs (spin-polarised, light settings): from 51 s (12 atoms, 320 k-points) to 2.5 min (24 atoms, 160 k-points) on 16 vCPUs (Intel Xeon), summing to 4.4 min.", "r²SCAN single point with band energies (12 atoms, 486 k-points, bands at 95 k-points, spin-polarised): 31 s on 16 vCPUs (Intel Xeon).", "Together these used 2.9 vCPU-hours."]}}